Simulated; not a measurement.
{"formula": "Sr2CoSbO6", "space_group": "C2/m", "property": "surface energy and band edges", "of": {"face": "(0 0 1)", "termination": "half a plane of Co, with O at 0.89 Å beneath it as cut"}, "method": {"name": "r²SCAN+U (U = 2.3 eV on Co) on a slab", "program": "dft", "known_error": "Magnets with a gap are untested, and on ten faces of other crystals ionisation energies were on average 0.8 eV too low in r²SCAN and 0.4 eV off in HSE06, and up to 1.7 and 1.1 too low. No slab in those tests had a U."}, "notes": ["The slab was started in the crystal's magnetic order, and no other was tried at the face.", "The band edges are the crystal's own, and leave out the face's states in the gap.", "The moments are sizes, for each element's outermost atoms, however deep those lie. Each is within a sphere whose radius is about 0.4 of its atom's shortest bond, so a change in that bond at the face changes the value by that alone.", "The cut leaves half of one plane on each side, and a face that ends in a whole plane can have very different values.", "The cut breaks 22.3 Sr–O (2.57 to 2.95 Å) and 11.1 Co–O (1.90 to 2.06 Å) bonds per nm², for the two new faces together.", "The slab is bare and stoichiometric. A learned potential (PET-OMat) chose its cut and starting positions, from which r²SCAN+U relaxed it, with its middle held. A reconstruction may have been missed.", "The values leave out spin–orbit coupling.", "The remaining notes are on the crystal's structure and ground state.", "In our tests on oxides, the gap in r²SCAN with a U missed measured ones by 0.5 eV on average, and was about as often too wide as too narrow.", "r²SCAN+U can choose the wrong magnetic order, or give one to a crystal that really has none."], "caution": "Some of these results are doubtful; see the notes after them.", "structure": {"cell": {"a": 9.544, "b": 5.648, "c": 5.687, "beta": 126.13}, "sites": [["Sr", "4i", 0.2497, 0, 0.7481], ["Co", "2a", 0, 0, 0], ["Sb", "2d", 0, 0.5, 0.5], ["O", "4i", 0.2435, 0, 0.1934], ["O", "8j", 0.0271, 0.2548, 0.2837]], "relaxed_in": "r²SCAN+U (U = 2.3 eV on Co)", "starting_structure": "a calculated one from the Materials Project", "slab": {"atoms": 100, "thickness_A": 23.0, "surface_cell": {"a": 5.65, "b": 9.54, "gamma": 90.0}}}, "values": {"surface_energy_J_per_m2": 1.29, "ionisation_energy_eV": 5.15, "electron_affinity_eV": 3.57, "gap_at_face_eV": 1.34, "filled_surface_states_above_valence_top_eV": 0.24, "tensile_surface_stress_averaged_over_directions_N_per_m": -1.4, "outer_atoms_move_out_from_slab_middle_A": {"Co": -0.66}, "moment_within_spheres_of_topmost_atoms_μB": {"Co": 2.64}, "their_moment_within_spheres_in_the_crystal_μB": {"Co": 2.98}}, "ground_state": {"method": "r²SCAN+U", "program": "dft", "energy_above_hull_meV_per_atom": 5, "magnetic_order": "antiferromagnetic", "kind_of_order_is_decided_in_this_method": false}, "notes_on_the_results": {"notes": ["Those differ slightly, which adds to the error of any difference between the runs, and can by itself fail a check.", "A calculation of the band edges in HSE06 failed.", "The surface stress isn't converged with thickness: a thinner slab gives -2.1 N/m.", "In the slab's middle, the orbitals that have a U started from the crystal's own filling. Near its faces they went on from a thinner slab's, which had started from that too. The free atoms were slightly shaken. Some or all of the outer Co ions ended in another filling than the crystal's. The outer ions' other fillings weren't searched, and one may lie lower.", "Another cut of this face, which the learned potential puts about as low or lower, wasn't calculated to the end or failed a check."]}, "run_times": {"this_property": ["The learned potential PET-OMat, first guess at the structure, which DFT may not use (20 atoms): 9 s on 4 vCPUs (AMD EPYC).", "The learned potential PET-OMat, screening and relaxations of candidate slabs, 4 runs: from 2.1 min (at most 96 atoms, 1 face) to 11 min (at most 200 atoms, 3 faces) on 16 vCPUs (AMD EPYC), summing to 23 min.", "r²SCAN+U relaxation in a fixed cell, 8 runs (spin-polarised): from 54 s (20 atoms, 72 k-points, 5 steps) to 8.9 min (60 atoms, 6 k-points, cell with vacuum, 10 steps) on 16 vCPUs, summing to 28 min.", "r²SCAN+U single point (20 atoms, 54 k-points, spin-polarised): 76 s on 4 vCPUs (Intel Xeon).", "r²SCAN+U single point, 9 runs (spin-polarised): from 19 s (20 atoms, 72 k-points) to 3.8 min (100 atoms, 12 k-points, cell with vacuum) on 16 vCPUs (Intel Xeon), summing to 17 min.", "r²SCAN+U single point with band energies, 2 runs (spin-polarised, cell with vacuum): 11 min (100 atoms, 12 k-points, bands at 22 k-points) and 11 min (120 atoms, 6 k-points, bands at 17 k-points) on 16 vCPUs (Intel Xeon).", "r²SCAN+U single point with band energies (20 atoms, 36 k-points, bands at 1 k-point, spin-polarised): 41 s on 4 vCPUs (Intel Xeon).", "HSE06 single point with band energies (20 atoms, 36 k-points, bands at 7 k-points, spin-polarised): 1.8 min on 16 vCPUs (Intel Xeon).", "HSE06 single point (80 atoms, 4 k-points, spin-polarised, cell with vacuum): 2.8 h on 32 vCPUs (Intel Xeon).", "r²SCAN+U single point, with its SCF unconverged (100 atoms, 12 k-points, spin-polarised, cell with vacuum): 68 min on 16 vCPUs (Intel Xeon).", "r²SCAN+U single point (100 atoms, 12 k-points, spin-polarised, cell with vacuum): 2.9 h on 32 vCPUs (Intel Xeon).", "r²SCAN+U single point, out of memory (100 atoms, 60 k-points, spin-polarised, cell with vacuum): 15 s on 32 vCPUs (Intel Xeon).", "HSE06 single point, with its SCF unconverged (60 atoms, 6 k-points, spin-polarised, cell with vacuum): 29 min on 16 vCPUs (Intel Xeon).", "HSE06 single point, unfinished (60 atoms, 6 k-points, spin-polarised, cell with vacuum): 10 h on 16 vCPUs (Intel Xeon).", "Together these used 393 vCPU-hours.", "These runs were for 4 cuts of its faces together."]}}